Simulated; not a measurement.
{"formula": "In15Bi", "space_group": "P-6m2", "property": "orbital make-up of the electronic states", "method": {"name": "r²SCAN, with Löwdin's projections of the states", "program": "our DFT code", "known_error": "In our tests on 61 crystals, our DFT code and VASP agreed within 0.05 eV on a centre and 1 point on a share nine times in ten, but another choice of orbitals often changes a share by 10 to 60% of itself, and typically moves a centre by 0.1 eV, or by 0.3 for an early metal's d and 0.7 for a metal's p."}, "notes": ["Our DFT code projects the states on free atoms' orbitals, made orthogonal by Löwdin's method, and our own script averages over energy, so counts and shares are approximate.", "A shell's centre is the mean energy of the middle 80% of its filled states, over all its element's atoms, and its marks are the means around their 10% and 90% points. Its count includes its share of the bonds, so a formally empty shell has one too.", "Energies are from the Fermi level, and states are counted down to −17 eV. A shell may have gaps between its marks, so its centre is a mean and needn't be a level. Weight in a distant band can pull a mark far out, and the centre too.", "Densities of states are of both spins, and are converged to about 5%, except beside narrow peaks and in dips. Those at the Fermi level are averaged over about 0.1 eV, so beside a steep edge they take in its tail.", "The rest of the states lies in shells that aren't named, such as most elements' outer s, or in no orbital, as between the atoms.", "These states are calculated without spin–orbit coupling, which would split Bi 6p and In 5p."], "values": {"filled_shells": {"In 5s": {"electrons_per_atom": 1.3, "centre_eV": -4.42, "lower_mark_eV": -8.1, "upper_mark_eV": -1.0}, "In 5p": {"electrons_per_atom": 1.7, "centre_eV": -3.61, "lower_mark_eV": -8.1, "upper_mark_eV": -0.6}, "Bi 6s": {"electrons_per_atom": 1.8, "centre_eV": -10.61, "lower_mark_eV": -11.7, "upper_mark_eV": -4.2}, "Bi 6p": {"electrons_per_atom": 3.0, "centre_eV": -2.85, "lower_mark_eV": -6.7, "upper_mark_eV": -0.5}}, "states_at_the_fermi_level_per_eV_per_atom": 0.47, "mean_states_per_eV_per_atom_in_ranges_from_the_fermi_level": {"−1.5 to 0 eV": 0.46, "−0.3 to 0 eV": 0.45, "0 to 0.3 eV": 0.48, "0 to 1.5 eV": 0.49}, "shares_at_the_fermi_level_percent": {"In 5p": 65, "In 5s": 25, "Bi 6p": 7, "the rest": 3}, "states_at_the_fermi_level_per_eV_per_atom_of_its_element": {"In 5s": 0.13, "In 5p": 0.33, "Bi 6s": 0.038, "Bi 6p": 0.56}}, "structure": {"cell": {"a": 6.704, "c": 11.076}, "sites": [["In", "1a", 0, 0, 0], ["In", "2h", "1/3", "2/3", 0.2489], ["In", "3j", 0.4989, 0.5011, 0], ["In", "3k", 0.4999, 0.5001, 0.5], ["In", "6n", 0.8324, 0.1676, 0.2466], ["Bi", "1b", 0, 0, 0.5]], "relaxed_in": "r²SCAN", "starting_structure": "a calculated one, made by putting other elements into a structure from the Materials Project or the Crystallography Open Database and relaxing it with the learned potential PET-OMat"}, "ground_state": {"method": "r²SCAN", "program": "our DFT code", "energy_above_hull_meV_per_atom": 55, "magnetic_order": "none"}, "notes_on_the_results": {"notes": ["Within 1.5 eV of the Fermi level the density of states, per eV and atom and averaged over about 0.1 eV, is highest (0.52) at +0.55 eV. Within 1.5 eV of the Fermi level it is lowest (0.41) at −0.30 eV."]}, "run_times": {"this_property": ["Our DFT code, r²SCAN single point with density of states (16 atoms, 144 k-points, 864-point k-mesh for the density of states): 65 s on 16 vCPUs (AMD EPYC)."]}}